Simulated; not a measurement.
{"formula": "Rb4SrF6", "space_group": "R-3c", "property": "relaxed structure and formation energy", "method": {"name": "r²SCAN", "program": "dft", "known_error": "On oxides and halides in our tests, it missed measured formation enthalpies by 0.07 eV per atom and volumes by 1% on average. Its competing phases and elements may have used any of our builds. Put on one zero, their energies agreed within 0.13 meV per atom in nine of ten, but about one magnetic run in fifty ended in another state."}, "notes": ["A learned potential took the relaxation's first steps, and DFT finished it. No distortion of lower symmetry was looked for, except any that an order of spins or orbitals brings, so the crystal may be unstable against one.", "The hull is built from a list of measured and predicted phases of these elements, in the same method. Most of those were relaxed by a learned potential and then loosely by DFT, which in a few left the potential's cell as it was.", "A label such as Rb1 counts that element's sites, in the structure's order.", "The formation energy is relative to bcc Rb, fcc Sr (ferromagnetic in r²SCAN, unlike the real metal; the moments lower that metal by about 8 meV per Sr atom) and F₂ molecules.", "Our list of phases has no other structure of this formula, so none was compared.", "The gap of a halide in r²SCAN is typically 25 to 35% too narrow, by our tests."], "structure": {"cell": {"a": 10.934, "c": 13.614}, "sites": [["Rb", "6a", 0, 0, 0.25], ["Rb", "18e", 0.3579, 0, 0.25], ["Sr", "6b", 0, 0, 0], ["F", "36f", 0.0266, 0.1881, 0.3966]], "relaxed_in": "r²SCAN", "before_relaxation": {"source": "a calculated one from the Alexandria database", "space_group": "R-3c", "cell": {"a": 11.187, "c": 13.795}, "sites": [["Rb", "6a", 0, 0, 0.25], ["Rb", "18e", 0.3528, 0, 0.25], ["Sr", "6b", 0, 0, 0], ["F", "36f", 0.0278, 0.1866, 0.3965]]}}, "values": {"formation_energy_eV_per_atom": -3.195, "energy_above_hull_meV_per_atom": 49, "cohesive_energy_eV_per_atom": 4.11, "band_gap_eV": 6.62, "gap_is_direct": true, "least_direct_gap_eV": 6.62, "density_g_per_cm3": 3.84, "volume_Å3_per_atom": 21.36, "magnetic_order": "none", "dimensions_of_bonding": 3, "is_polar": false, "nearest_neighbours_Å": {"Sr–F": 2.39, "Rb–F": 2.77}, "neighbours": {"Rb1": "6 F at 2.77 Å [distorted RbF₆ trigonal prism]", "Rb2": "8 F at 2.84 to 3.19 Å", "Sr": "6 F at 2.39 Å [SrF₆ octahedron]", "F": "1 Sr at 2.39 Å and 5 Rb at 2.77 to 3.19 Å"}, "shortest_distances_of_other_pairs_Å": {"Rb–Sr": 3.4, "Rb–Rb": 3.91}, "lowest_mixture_of_other_formulas": [{"formula": "RbF", "space_group": "Fm-3m", "share_of_atoms": 0.727, "formation_energy_eV_per_atom": -2.87, "structure_is_from": "the Materials Project"}, {"formula": "SrF2", "space_group": "Fm-3m", "share_of_atoms": 0.273, "formation_energy_eV_per_atom": -4.24, "structure_is_from": "the Materials Project"}], "energy_above_that_mixture_meV_per_atom": 49}, "notes_on_the_results": {"notes": ["No moments survive from a start with parallel spins.", "The band gap is direct, at Γ. The valence bands are as high at the zone-boundary point k = (0, 0.5, 1), to within 0.01 eV. Here k is in the reciprocal axes of the conventional cell."]}, "run_times": {"relaxation_and_ground_state": ["The learned potential PET-MAD, first guess at the structure, which DFT may not use (22 atoms): 14 s on 4 vCPUs (AMD EPYC).", "r²SCAN single point, 2 runs (22 atoms): 27 s (3×3×3 k-mesh, spin-polarised) and 32 s (108 k-points) on 4 vCPUs (Intel Xeon).", "r²SCAN relaxation (22 atoms, 3×3×3 k-mesh, 5 steps): 5 s on 16 vCPUs (AMD EPYC).", "r²SCAN single point with band energies (22 atoms, 3×3×3 k-mesh, bands at 27 k-points): 11 s on 16 vCPUs (Intel Xeon).", "r²SCAN single point with band energies (22 atoms, 3×3×3 k-mesh, bands at 9 k-points): 22 s on 4 vCPUs (Intel Xeon).", "Together these used 11 vCPU-minutes."]}}